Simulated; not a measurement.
{"formula": "K4TlCl5", "space_group": "Immm", "property": "effective masses", "method": {"name": "r²SCAN+rVV10 without spin–orbit coupling or phonons, as the bare bands' conductivity masses, averaged over each edge's carriers at 300 K", "program": "The DFT code and BoltzTraP2 26.3.1", "known_error": "Without spin–orbit coupling, masses in compounds of Tl, Pb, Bi, Po or At can be far off, and in our tests on two lead chalcogenides were about four times the measured ones or more."}, "notes": ["A carrier's mass is the harmonic mean over directions.", "The distance to the next band is the least at one k-point, among the states within 0.1 eV of the edge.", "Spin–orbit coupling on its heavy atoms can change the masses markedly.", "Values are capped at 50 mₑ. A heavier mass is only rough, and the interpolation's noise can make it far too light.", "Coordinates of k are in the reciprocal axes of the conventional cell.", "The remaining notes are on the crystal's structure and ground state.", "Without spin–orbit coupling, the gap in r²SCAN+rVV10 of a halide of Tl or Pb is typically about 10% too narrow.", "With spin–orbit coupling a gap in r²SCAN+rVV10 is usually too narrow, so it needn't be nearer the real one than the gap without."], "structure": {"cell": {"a": 4.417, "b": 6.261, "c": 22.201}, "sites": [["K", "4i", 0, 0, 0.2019], ["K", "4i", 0, 0, 0.4002], ["Tl", "2a", 0, 0, 0], ["Cl", "2d", 0.5, 0, 0.5], ["Cl", "4j", 0.5, 0, 0.1039], ["Cl", "4j", 0.5, 0, 0.301]], "relaxed_in": "r²SCAN+rVV10", "starting_structure": "a calculated one from the Alexandria database"}, "values": {"electron_mass_mₑ": 0.9, "electron_masses_by_direction_mₑ": {"along b": 0.45, "along a": 0.92, "along c": "over 50"}, "electron_density_of_states_mass_mₑ": 3.2, "effective_density_of_conduction_states_at_300_K_per_cm3": 1.5e+20, "conduction_bottom_at": "zone-boundary point k = (0, 0.5, 0.5)", "distance_to_the_next_conduction_band_eV": 0.13, "hole_mass_mₑ": 1.0, "hole_masses_by_direction_mₑ": {"along b": 0.34, "along a": 19, "along c": "over 50"}, "hole_density_of_states_mass_mₑ": 5.5, "effective_density_of_valence_states_at_300_K_per_cm3": 3.2e+20, "valence_top_at": "near k = (0.27, 0.5, 0.33)", "distance_to_the_next_valence_band_eV": 1.31}, "ground_state": {"method": "r²SCAN+rVV10", "program": "dft", "energy_above_hull_meV_per_atom": 8, "magnetic_order": "none"}, "notes_on_the_results": {"notes": ["Electrons, whose edge lies at the zone-boundary point k = (0, 0.5, 0.5): 0.45 mₑ along b, 0.92 along a and over 970 along c, with a harmonic mean of 0.90. Their density-of-states mass, with all bands and valleys, is 3.23 mₑ. At the edge's own wavevector, the next band lies 0.22 eV higher. Among the states within 0.1 eV of the edge, that vertical distance falls to about 0.13 eV.", "Holes, whose edge lies at a point near k = (0.27, 0.5, 0.33): 0.34 mₑ along b, 19.2 along a and 32000 along c, with a harmonic mean of 1.00. Their density-of-states mass, with all bands and valleys, is 5.49 mₑ. At the edge's own wavevector, the next band lies 1.51 eV lower. Among the states within 0.1 eV of the edge, that vertical distance falls to about 1.31 eV."]}, "run_times": {"this_property": ["r²SCAN+rVV10 single point with band energies, 2 runs (10 atoms, 25 k-points): 7 s (bands at 1 k-point) and 15 s (bands at 40 k-points) on 4 vCPUs (Intel Xeon).", "r²SCAN+rVV10 single point with band energies, 5 runs (10 atoms, 25 k-points): from 6 s (bands at 320 k-points) to 14 s (bands at 265 k-points) on 16 vCPUs, summing to 53 s.", "BoltzTraP2, band interpolation and Boltzmann transport (10 atoms, 3 bands, 714 irreducible k-points): 18 s on 4 vCPUs (Intel Xeon).", "Together these used 17 vCPU-minutes."]}}